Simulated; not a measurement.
{"formula": "Bi2ZnTiO6", "space_group": "P4mm", "property": "relaxed structure and formation energy", "method": {"name": "r²SCAN", "program": "dft", "known_error": "On oxides and halides in our tests, it missed measured formation enthalpies by 0.07 eV per atom and volumes by 1% on average. Its competing phases and elements may have used any of our builds. Put on one zero, their energies agreed within 0.13 meV per atom in nine of ten, but about one magnetic run in fifty ended in another state."}, "notes": ["A learned potential took the relaxation's first steps, and DFT finished it. No distortion of lower symmetry was looked for, except any that an order of spins or orbitals brings, so the crystal may be unstable against one.", "The values with spin–orbit coupling rest on a further run, with no atom moved. All the others leave it out. In our tests on four compounds of Pb, formation energies lay 0.12 eV per atom below measured enthalpies on average without the coupling, and 0.03 below with it.", "The hull is built from a list of measured and predicted phases of these elements, in the same method. Most of those were relaxed by a learned potential and then loosely by DFT, which in a few left the potential's cell as it was.", "In our tests the cohesive energies of 22 transition metals missed by 0.4 eV per atom on average, and a compound carries its elements' errors in proportion.", "Without spin–orbit coupling, which lowers free atoms of Tl, Pb, Bi and Po, the cohesive energy is too high.", "A label such as O1 counts that element's sites, in the structure's order.", "The relaxed crystal is itself among the listed phases, one from the Materials Project.", "The gap in r²SCAN is typically 20 to 30% too narrow, by our tests.", "With spin–orbit coupling a gap in r²SCAN is usually too narrow, so it needn't be nearer the real one than the gap without."], "values": {"formation_energy_eV_per_atom": -1.933, "energy_above_hull_meV_per_atom": 60, "cohesive_energy_eV_per_atom": 4.71, "band_gap_eV": 1.93, "gap_is_direct": false, "least_direct_gap_eV": 2.73, "density_g_per_cm3": 7.74, "volume_Å3_per_atom": 13.45, "magnetic_order": "none", "formation_energy_with_spin_orbit_eV_per_atom": -1.838, "band_gap_with_spin_orbit_eV": 1.64, "least_direct_gap_with_spin_orbit_eV": 2.34, "dimensions_of_bonding": 3, "is_polar": true, "nearest_neighbours_Å": {"Ti–O": 1.77, "Zn–O": 1.88, "Bi–O": 2.3}, "neighbours": {"Bi": "8 O (4 at 2.30, 2 at 2.75 and 2 at 2.84 Å)", "Zn": "5 O (1 at 1.88 and 4 at 2.08 Å) [ZnO₅ square pyramid]", "Ti": "5 O (1 at 1.77 and 4 at 1.93 Å) [TiO₅ square pyramid]", "O1": "1 Zn at 1.88 Å and 4 Bi at 2.75 Å", "O2": "1 Ti at 1.77 Å and 4 Bi at 2.84 Å", "O3": "1 Ti at 1.93 Å, 1 Zn at 2.08 Å and 2 Bi at 2.30 Å"}, "shortest_distances_of_other_pairs_Å": {"Bi–Ti": 3.32, "Bi–Zn": 3.41, "Bi–Bi": 3.72, "Zn–Ti": 3.72}, "lowest_mixture_of_other_formulas": [{"formula": "Bi4Ti3O12", "space_group": "Aea2", "share_of_atoms": 0.594, "formation_energy_eV_per_atom": -2.29, "structure_is_from": "the Materials Project"}, {"formula": "Bi12TiO20", "space_group": "I23", "share_of_atoms": 0.206, "formation_energy_eV_per_atom": -1.485, "structure_is_from": "the Materials Project"}, {"formula": "ZnO", "space_group": "P6_3mc", "share_of_atoms": 0.2, "formation_energy_eV_per_atom": -1.636, "structure_is_from": "the Materials Project"}], "energy_above_that_mixture_meV_per_atom": 60}, "structure": {"cell": {"a": 5.257, "c": 4.869}, "sites": [["Bi", "2c", 0.5, 0, 0], ["Zn", "1a", 0, 0, 0.4471], ["Ti", "1b", 0.5, 0.5, 0.4179], ["O", "1a", 0, 0, 0.8335], ["O", "1b", 0.5, 0.5, 0.7812], ["O", "4d", 0.257, 0.257, 0.2765]], "relaxed_in": "r²SCAN", "before_relaxation": {"source": "a calculated one from the Alexandria database", "space_group": "P4mm", "cell": {"a": 5.295, "c": 4.996}, "sites": [["Bi", "2c", 0.5, 0, 0], ["Zn", "1a", 0, 0, 0.4476], ["Ti", "1b", 0.5, 0.5, 0.4149], ["O", "1a", 0, 0, 0.8295], ["O", "1b", 0.5, 0.5, 0.7724], ["O", "4d", 0.2572, 0.2572, 0.2731]]}}, "notes_on_the_results": {"notes": ["Through its 8 O, Bi shares faces with 4 Bi, edges with 2 Zn and 2 Ti, and corners with 4 Bi, 2 Zn and 2 Ti. Through its 5 O, Zn shares edges with 4 Bi, and corners with 4 Bi and 4 Ti. Through its 5 O, Ti shares edges with 4 Bi, and corners with 4 Bi and 4 Zn.", "The strongest bonds, judged by their lengths, form layers, but the longer bonds between those, of which the shortest is Bi–O at 2.75 Å, add up to enough for the network to count as three-dimensional.", "The formation energy is relative to rhombohedral Bi, hcp Zn, ω-Ti (lower in r²SCAN than its usual form) and O₂ molecules.", "Another structure of this formula, one from the Materials Project in space group Cm, lies 25 meV per atom below the crystal. That structure has a formation energy of −1.958 eV per atom and 13.9 Å³ per atom, and is listed with 10 atoms in its primitive cell. On its own mesh of k-points, that structure's gap is 1.7 eV in r²SCAN.", "No moments survive from a start with parallel spins.", "The band gap is indirect, from M to Z. The least direct gap lies at M."]}, "run_times": {"relaxation_and_ground_state": ["The learned potential PET-MAD, first guess at the structure, which DFT may not use (10 atoms): 9 s on 4 vCPUs (AMD EPYC).", "r²SCAN single point, 2 runs (10 atoms): 7 s (48 k-points) and 14 s (72 k-points, spin-polarised) on 4 vCPUs (Intel Xeon).", "r²SCAN relaxation, 2 runs (10 atoms): 18 s (72 k-points, 7 steps) and 19 s (288 k-points, 2 steps) on 4 vCPUs (Intel Xeon).", "r²SCAN single point with band energies, 6 runs (10 atoms, 72 k-points): from 7 s (bands at 6 k-points) to 16 s (bands at 54 k-points) on 4 vCPUs (Intel Xeon), summing to 66 s.", "r²SCAN+SOC single point with band energies (10 atoms, 48 k-points, bands at 10 k-points): 20 s on 4 vCPUs (Intel Xeon).", "r²SCAN+SOC single point with band energies (10 atoms, 48 k-points, with a search for the band edges over many further k-points): 7 s on 16 vCPUs (AMD EPYC).", "Together these used 12 vCPU-minutes."]}}